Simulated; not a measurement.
{"formula": "ScTaIr2Sb2", "space_group": "Pmn2_1", "property": "relaxed structure and formation energy", "method": {"name": "r²SCAN", "program": "dft", "known_error": "On compounds other than oxides and halides in our tests, it missed measured formation enthalpies by 0.06 eV per atom and volumes by 1.6% on average. Its competing phases and elements may have used one too. Put on one zero, their energies agreed within 0.13 meV per atom in nine of ten, but about one magnetic run in fifty ended in another state."}, "notes": ["A learned potential took the relaxation's first steps, and DFT finished it. No distortion of lower symmetry was looked for, except any that an order of spins or orbitals brings, so the crystal may be unstable against one.", "The values with spin–orbit coupling rest on a further run, with no atom moved. All the others leave it out.", "The hull is built from a list of measured and predicted phases of these elements, in the same method. Most of those were relaxed by a learned potential and then loosely by DFT, which in a few left the potential's cell as it was.", "In our tests the cohesive energies of 22 transition metals missed by 0.4 eV per atom on average, and a compound carries its elements' errors in proportion.", "A label such as Ir1 counts that element's sites, in the structure's order.", "Our list of phases has no other structure of this formula, so none was compared.", "With spin–orbit coupling a gap in r²SCAN is usually too narrow, so it needn't be nearer the real one than the gap without."], "caution": "Some of these results are doubtful; see the notes after them.", "values": {"formation_energy_eV_per_atom": -0.896, "energy_above_hull_meV_per_atom": 0, "cohesive_energy_eV_per_atom": 6.12, "band_gap_eV": 0.86, "gap_is_direct": false, "least_direct_gap_eV": 1.18, "density_g_per_cm3": 11.62, "volume_Å3_per_atom": 20.33, "magnetic_order": "none", "formation_energy_with_spin_orbit_eV_per_atom": -0.887, "band_gap_with_spin_orbit_eV": 0.72, "least_direct_gap_with_spin_orbit_eV": 1.1, "dimensions_of_bonding": 3, "is_polar": true, "nearest_neighbours_Å": {"Ta–Ir": 2.54, "Ir–Sb": 2.65, "Sc–Ir": 2.74}, "neighbours": {"Sc": "4 Ir (2 at 2.74, 1 at 2.77 and 1 at 2.88 Å) and 6 Sb (4 at 3.09, 1 at 3.10 and 1 at 3.14 Å)", "Ta": "4 Ir (1 at 2.54, 1 at 2.65 and 2 at 2.67 Å) and 6 Sb (1 at 3.09, 3 at 3.15 and 2 at 3.17 Å)", "Ir1": "3 Ta (1 at 2.65 and 2 at 2.67 Å), 4 Sb (1 at 2.65, 2 at 2.73 and 1 at 2.74 Å) and 1 Sc at 2.88 Å", "Ir2": "1 Ta at 2.54 Å, 4 Sb (1 at 2.67, 2 at 2.69 and 1 at 2.79 Å) and 3 Sc (2 at 2.74 and 1 at 2.77 Å)", "Sb1": "4 Ir (2 at 2.69, 1 at 2.74 and 1 at 2.79 Å), 4 Sc (2 at 3.09, 1 at 3.10 and 1 at 3.14 Å) and 2 Ta at 3.17 Å", "Sb2": "4 Ir (1 at 2.65, 1 at 2.67 and 2 at 2.73 Å), 4 Ta (1 at 3.09 and 3 at 3.15 Å) and 2 Sc at 3.09 Å"}, "lowest_mixture_of_other_formulas": [{"formula": "Ta4Ir5Sb5", "space_group": "I-4", "share_of_atoms": 0.359, "formation_energy_eV_per_atom": -0.583, "structure_is_from": "OQMD"}, {"formula": "ScSb", "space_group": "Fm-3m", "share_of_atoms": 0.333, "formation_energy_eV_per_atom": -1.121, "structure_is_from": "the Materials Project"}, {"formula": "TaIr3", "space_group": "Pm-3m", "share_of_atoms": 0.256, "formation_energy_eV_per_atom": -0.751, "structure_is_from": "the Materials Project"}, {"formula": "IrSb3", "space_group": "Im-3", "share_of_atoms": 0.051, "formation_energy_eV_per_atom": -0.403, "structure_is_from": "the Materials Project"}], "energy_above_that_mixture_meV_per_atom": -100}, "structure": {"cell": {"a": 4.419, "b": 8.841, "c": 6.244}, "sites": [["Sc", "2a", 0, 0.1243, 0], ["Ta", "2a", 0, 0.623, 0.013], ["Ir", "2a", 0, 0.3865, 0.2726], ["Ir", "2a", 0, 0.8612, 0.2415], ["Sb", "2a", 0, 0.12, 0.4972], ["Sb", "2a", 0, 0.6315, 0.5181]], "relaxed_in": "r²SCAN", "before_relaxation": {"source": "a calculated one from the Open Quantum Materials Database", "space_group": "Pmn2_1", "cell": {"a": 4.441, "b": 8.869, "c": 6.273}, "sites": [["Sc", "2a", 0, 0.1247, 0], ["Ta", "2a", 0, 0.6232, 0.0114], ["Ir", "2a", 0, 0.3856, 0.2712], ["Ir", "2a", 0, 0.8626, 0.2418], ["Sb", "2a", 0, 0.1192, 0.4971], ["Sb", "2a", 0, 0.6318, 0.5173]]}}, "notes_on_the_results": {"notes": ["The formation energy is relative to hcp Sc (ferromagnetic in r²SCAN, unlike the real metal; the moments lower it by about 40 meV per atom), bcc Ta, fcc Ir and rhombohedral Sb.", "The relaxed crystal is itself among the listed phases, one from OQMD.", "No moments survive from a start with parallel spins.", "The band gap is indirect, from the zone-boundary point k = (0, 0.5, 0) to a point near k = (0.44, 0, 0). The least direct gap lies at Γ. Here k is in the reciprocal axes of the conventional cell.", "Without spin–orbit coupling, a narrow gap in r²SCAN of a compound of Sb, Te, Hg or Tl can be too wide as well as too narrow."]}, "run_times": {"relaxation_and_ground_state": ["The learned potential PET-MAD, first guess at the structure, which DFT may not use (12 atoms): 12 s on 4 vCPUs (Intel Xeon).", "r²SCAN single point, 4 runs (12 atoms): from 17 s (48 k-points) to 35 s (192 k-points) on 4 vCPUs (AMD EPYC), summing to 1.8 min.", "r²SCAN relaxation (12 atoms, 80 k-points, 6 steps): 16 s on 16 vCPUs (AMD EPYC).", "r²SCAN single point with band energies (12 atoms, 96 k-points, bands at 127 k-points): 23 s on 16 vCPUs (AMD EPYC).", "r²SCAN single point with band energies (12 atoms, 96 k-points, bands at 27 k-points): 23 s on 4 vCPUs (AMD EPYC).", "r²SCAN+SOC single point with band energies, 2 runs (12 atoms, 48 k-points): 23 s (with a search for the band edges over many further k-points) and 29 s (bands at 15 k-points) on 16 vCPUs (AMD EPYC).", "Together these used 34 vCPU-minutes."]}}